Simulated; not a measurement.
{"formula": "Ti6AlGe", "space_group": "P-6m2", "property": "relaxed structure and formation energy", "method": {"name": "r²SCAN", "program": "dft", "known_error": "On alloys and other crystals with few anions or none in our tests, it missed measured formation enthalpies by 0.05 eV per atom and volumes by 1.5% on average. Its competing phases and elements may have used any of our builds. Put on one zero, their energies agreed within 0.13 meV per atom in nine of ten, but about one magnetic run in fifty ended in another state."}, "notes": ["A learned potential took the relaxation's first steps, and DFT finished it. No distortion of lower symmetry was looked for, except any that an order of spins or orbitals brings, so the crystal may be unstable against one.", "The hull is built from a list of measured and predicted phases of these elements, in the same method. Most of those were relaxed by a learned potential and then loosely by DFT, which in a few left the potential's cell as it was.", "In our tests the cohesive energies of 22 transition metals missed by 0.4 eV per atom on average, and a compound carries its elements' errors in proportion.", "The states at the Fermi level are averaged over about 0.1 eV.", "A label such as Ti1 counts that element's sites, in the structure's order.", "The formation energy is relative to ω-Ti (lower in r²SCAN than its usual form), fcc Al and diamond Ge.", "Our list of phases has no other structure of this formula, so none was compared."], "structure": {"cell": {"a": 5.707, "c": 4.605}, "sites": [["Ti", "3j", 0.4954, 0.5046, 0], ["Ti", "3k", 0.8365, 0.1635, 0.5], ["Al", "1a", 0, 0, 0], ["Ge", "1d", "1/3", "2/3", 0.5]], "relaxed_in": "r²SCAN", "before_relaxation": {"source": "a calculated one from the Alexandria database", "space_group": "P-6m2", "cell": {"a": 5.712, "c": 4.63}, "sites": [["Ti", "3j", 0.4963, 0.5037, 0], ["Ti", "3k", 0.8355, 0.1645, 0.5], ["Al", "1a", 0, 0, 0], ["Ge", "1d", "1/3", "2/3", 0.5]]}}, "values": {"formation_energy_eV_per_atom": -0.365, "energy_above_hull_meV_per_atom": 34, "cohesive_energy_eV_per_atom": 4.81, "band_gap_eV": 0.0, "states_at_fermi_level_per_eV_per_atom": 0.61, "unenhanced_sommerfeld_coefficient_mJ_per_K2_per_mol_of_atoms": 1.44, "density_g_per_cm3": 4.95, "volume_Å3_per_atom": 16.23, "magnetic_order": "none", "dimensions_of_bonding": 3, "is_polar": false, "nearest_neighbours_Å": {"Ti–Ti": 2.77, "Ti–Ge": 2.8, "Ti–Al": 2.81}, "neighbours": {"Ti1": "8 Ti (2 at 2.77, 4 at 2.85 and 2 at 2.93 Å), 2 Ge at 2.80 Å and 2 Al at 2.85 Å [anticuboctahedron]", "Ti2": "8 Ti (2 at 2.80, 4 at 2.85 and 2 at 2.91 Å), 2 Al at 2.81 Å and 2 Ge at 2.85 Å [anticuboctahedron]", "Al": "12 Ti (6 at 2.81 and 6 at 2.85 Å) [anticuboctahedron]", "Ge": "12 Ti (6 at 2.80 and 6 at 2.85 Å) [anticuboctahedron]"}, "lowest_mixture_of_other_formulas": [{"formula": "Ti3Al", "space_group": "P6_3/mmc", "share_of_atoms": 0.5, "formation_energy_eV_per_atom": -0.296, "structure_is_from": "the Materials Project"}, {"formula": "Ti2Ge", "space_group": "P-62m", "share_of_atoms": 0.375, "formation_energy_eV_per_atom": -0.67, "structure_is_from": "Alexandria"}, {"formula": "Ti", "share_of_atoms": 0.125}], "energy_above_that_mixture_meV_per_atom": 34}, "notes_on_the_results": {"notes": ["The relaxed crystal is itself among the listed phases, one from Alexandria.", "No lower state came from starting with parallel or opposed spins."]}, "run_times": {"relaxation_and_ground_state": ["The learned potential PET-MAD, first guess at the structure, which DFT may not use (8 atoms): 10 s on 4 vCPUs (AMD EPYC).", "r²SCAN single point, 11 runs: from 9 s (8 atoms, 288 k-points, light settings) to 94 s (16 atoms, 144 k-points, spin-polarised, light settings) on 4 vCPUs, summing to 6.8 min.", "r²SCAN relaxation (8 atoms, 392 k-points, 4 steps): 27 s on 4 vCPUs (Intel Xeon Platinum 8259CL).", "r²SCAN single point with band energies (8 atoms, 441 k-points, bands at 152 k-points): 14 s on 4 vCPUs (Intel Xeon 6975P-C).", "Together these used 31 vCPU-minutes."]}}